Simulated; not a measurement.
{"formula": "Mg2SiO4", "space_group": "Pnma", "property": "band gap", "method": {"name": "HSE06, without phonons or spin–orbit coupling, but for the values that name the coupling", "program": "our DFT code"}, "caution": "The crystal's structure or ground state is in some doubt; see the notes after the results.", "values": {"band_gap_eV": 6.69, "gap_type": "direct", "valence_top_at": "Γ", "conduction_bottom_at": "Γ", "least_direct_gap_eV": 6.69, "band_gap_with_spin_orbit_eV": 6.69}, "measured": ["The measured optical gap is about 8.4 eV, the first excitonic transition, at an unstated temperature, by optical absorption and reflectivity, on a synthetic sample, taken here to be of the form with space group Pnma (Shankland, Science, 1968).", "A measured optical gap includes the effect of vibrations, which usually narrow it, by as much as 1 eV in the widest gaps. The exciton's binding lowers it too, and only some calculations include that. It can lie above a calculated one where the gap is indirect or forbidden, or where it is read from a Tauc plot, which depends on the kind of transition that is assumed.", "Measured: band gap 8.4 eV (forsterite, single crystal).", "Measured: band gap 7.8 eV (forsterite).", "Measured: band gap 8.7 eV (forsterite, 300 K, normal-incidence specular reflectance).", "Measured: optical gap 7.5 eV (forsterite, single crystal, onset of absorption, possibly excitonic, band gap may be higher, optical transmission)."], "structure": {"cell": {"a": 10.183, "b": 5.974, "c": 4.752}, "sites": [["Mg", "4a", 0, 0, 0], ["Mg", "4c", 0.2233, 0.25, 0.4911], ["Si", "4c", 0.4062, 0.25, 0.9259], ["O", "4c", 0.0535, 0.25, 0.722], ["O", "4c", 0.4084, 0.25, 0.266], ["O", "8d", 0.163, 0.5326, 0.2765]], "relaxed_in": "r²SCAN", "starting_structure": "a measured one from the Crystallography Open Database"}, "ground_state": {"method": "r²SCAN", "program": "our DFT code", "energy_above_hull_meV_per_atom": 0, "band_gap_eV": 5.66, "magnetic_order": "none"}, "notes_on_the_results": {"notes": ["Spin–orbit coupling doesn't change the gap in r²SCAN on this structure, and so is taken not to change HSE06's.", "The remaining notes are on the crystal's structure and ground state.", "Only estimates put some other structures of this formula higher, so one may still be lower. They rest partly on a stored DFT result in ABINIT's r²SCAN, shifted by a fit to the scale of our DFT code's r²SCAN, and partly on structures that a learned potential relaxed, and DFT didn't."], "on_the_method": {"known_error": "In our tests on 19 crystals other than halides to which it gave over 6 eV, HSE06 missed the measured gap, mostly an edge of absorption, by 0.65 eV on average, and was usually too narrow."}}, "run_times": {"this_property": ["Our DFT code, HSE06 single point (28 atoms, 16 k-points): 2.1 min on 16 vCPUs (Intel Xeon).", "Our DFT code, r²SCAN+SOC single point with band energies (28 atoms, 36 k-points, with a search for the band edges): 6.3 min on 16 vCPUs (Intel Xeon).", "Together these used 2.2 vCPU-hours.", "Of these, the runs added for a study of the band edges with spin–orbit coupling used 1.7 vCPU-hours."]}}